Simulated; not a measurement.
{"material": "amorphous Co₅₅B₂₃Cr₂₂", "nominal_atomic_percent": {"B": 23.0, "Co": 55.0, "Cr": 22.0}, "how_its_cells_were_made": "The learned potential PET-OMat-S 1.0 cooled 4 melts of about 100 atoms (starting temperature 2400 to 2900 K) at 67 to 80 K/ps, with its pressure corrected to DFT's, to 45% of their starting temperature, and then to 300 K in a few ps. VASP, in r²SCAN at one k-point, with collinear spin from a ferromagnetic start, then relaxed each glass's atoms and volume at 0 K. So fast a quench leaves more disorder than a real glass has, and the composition may really crystallise or unmix.", "cell": "Number 4 of 4. One cell's values scatter about the glass's.", "atoms_in_the_cell": {"B": 23, "Co": 55, "Cr": 22}, "structure": {"method": "A learned potential's quench, relaxed in r²SCAN by VASP.", "cubic_cell_side_angstrom": 9.99, "positions_angstrom": {"B": [[0.01, 9.74, 2.49], [8.07, 5.06, 6.23], [5.44, 9.98, 6.88], [3.23, 4.82, 4.61], [1.78, 0.9, 5.0], [0.99, 7.47, 0.39], [0.17, 4.82, 8.97], [3.6, 5.13, 7.91], [4.91, 2.43, 5.31], [1.06, 6.97, 4.69], [2.08, 4.01, 5.86], [8.57, 2.92, 2.61], [9.3, 3.16, 9.02], [4.96, 3.71, 1.87], [7.22, 0.86, 0.4], [8.63, 1.89, 5.45], [4.98, 6.27, 9.99], [7.48, 6.38, 3.29], [2.38, 8.13, 7.48], [8.84, 8.26, 5.5], [8.29, 8.26, 8.86], [5.45, 8.43, 8.22], [3.78, 3.32, 8.29]], "Co": [[9.05, 6.37, 4.75], [0.51, 1.6, 8.31], [0.47, 9.14, 4.38], [6.55, 3.53, 6.29], [2.89, 2.42, 1.48], [5.01, 1.98, 7.42], [4.03, 8.92, 2.9], [9.45, 8.74, 0.88], [1.91, 3.98, 7.91], [4.92, 8.27, 0.29], [6.71, 6.93, 9.05], [8.42, 0.29, 8.81], [1.71, 0.03, 6.78], [6.22, 8.11, 2.54], [3.61, 0.23, 0.83], [5.9, 9.74, 4.18], [2.81, 1.66, 9.0], [0.67, 2.48, 5.87], [8.05, 0.01, 4.82], [5.72, 0.24, 1.56], [1.8, 8.71, 1.96], [0.95, 5.41, 0.9], [3.74, 9.7, 7.94], [1.14, 3.21, 0.01], [8.42, 8.27, 3.2], [2.47, 8.65, 9.56], [8.74, 4.14, 0.66], [5.48, 4.31, 8.38], [9.29, 5.03, 2.71], [4.89, 2.41, 0.1], [8.04, 4.85, 8.31], [7.11, 1.2, 6.7], [7.9, 0.41, 2.47], [9.3, 6.61, 9.45], [6.76, 5.26, 4.73], [8.48, 6.95, 7.16], [3.98, 7.03, 8.37], [2.29, 0.63, 3.1], [0.61, 7.74, 6.45], [0.76, 3.22, 2.32], [7.22, 8.79, 0.51], [8.78, 2.96, 7.11], [4.74, 8.21, 6.27], [8.77, 3.77, 4.66], [4.96, 3.96, 3.91], [7.11, 4.38, 2.65], [6.75, 2.45, 1.56], [7.13, 8.83, 7.14], [2.72, 2.76, 4.31], [5.92, 0.29, 8.93], [4.13, 4.1, 6.26], [1.64, 6.36, 8.6], [4.0, 0.58, 5.31], [7.89, 6.56, 1.35], [4.69, 6.39, 4.66]], "Cr": [[6.92, 2.2, 4.1], [3.49, 4.66, 0.09], [4.62, 1.71, 3.06], [2.91, 4.56, 2.48], [0.23, 5.19, 6.62], [5.23, 5.95, 2.16], [1.2, 0.7, 0.66], [6.83, 7.63, 4.99], [3.02, 6.85, 0.93], [0.4, 8.79, 8.61], [1.11, 4.87, 4.23], [9.16, 1.69, 0.84], [9.86, 1.51, 3.75], [2.8, 6.71, 3.4], [2.68, 8.5, 5.03], [2.81, 2.07, 6.67], [7.17, 2.56, 8.98], [2.64, 6.23, 6.18], [9.44, 0.12, 6.67], [5.94, 6.11, 6.88], [6.41, 4.69, 0.39], [0.31, 7.08, 2.58]]}}, "density": {"method": "The volume that VASP's r²SCAN gave after the learned potential's quench.", "known_error": "Against 31 measured amorphous metals it was 3% high on average, and its root-mean-square error in a change was 9%.", "g_per_cm3": 7.72}}